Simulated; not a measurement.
{"material": "amorphous SiO₂/largely crystalline HfO₂ with an oxide layer of 50% Al and 50% Po", "family": "dipole layers between amorphous silica and largely crystalline hafnia", "design": {"dopant": "Al", "codopant": "Po", "share": 50}, "added_cations_1e14_per_cm2": {"Al": 3.63, "Po": 3.63}, "method": "Learned potentials made this structure. NEP89 quenched the two films, and PET-MAD relaxed them, and then, with every mass set to 25 u, melted the middle of the stack at 5000 K, held it at 3200 K for 4.5 ps, cooled it to 1400 K in 9 ps and then to 100 K, and relaxed it. r²SCAN at 500 eV (PAW, Γ point, dipole correction) then relaxed it for up to 12 steps, towards 0.12 eV/Å. Atoms tagged 0 stayed where the potentials put them, and those tagged 2 moved as one body. The undoped stacks' and crystalline oxides' values were calculated beforehand in the DFT code, with the same PAW files. A threshold shift is the vacuum step of a blank, which is the same stack with a layer of HfO₂, less this stack's.", "check_against_measurements": "This method missed its check: for six elements, differences between mean shifts were 0.32 V off, where 0.25 was allowed and predicting no change gives 0.44. That supports a large change's direction, and not its size. The other quantities are unchecked. Measured with Al alone, in other stacks: +40 mV for each 10¹⁴/cm² (Suarez-Segovia et al., IEEE Electron Device Letters), and +0.12 V for 0.56 nm of its oxide (Zheng et al., IEEE Transactions on Electron Devices, 2022). No measured shift was compared for Po.", "limits": "There is no silicon channel, gate metal or fixed charge, and the layer was put at the interface by hand. The potentials have no explicit long-range electrostatics. PET-MAD's energies favour large dipoles more than r²SCAN's do, so it probably exaggerates differences between layers. The slab's free faces can set its gap. The melt's height is fixed by an assumed volume for each oxide, which the added thickness mostly repeats.", "note": "This is one small glass. Its step scatters from glass to glass by 0.6 to 1.2 V, depending on the layer, so only the mean of many is a prediction. A state's shares are as the DFT code divides it among the atoms, and another division would give other shares.", "zero_of_the_shifts": "The blank only adds HfO₂ to HfO₂, which should shift nothing, yet its vacuum step lies 0.26 ± 0.05 V from that of the stack with no layer, for an unknown cause. So the zero of these shifts is unsure by about that much, and those from the blank were mostly more negative than the measured ones.", "threshold_shift_of_all_cells_V": {"mean": -0.625, "standard_error": 0.078, "cells": 123, "mean_from_the_stack_with_no_layer": -0.358}, "r2SCAN": {"vacuum_step_hafnia_less_silica_eV": 0.283, "slab_gap_eV": 2.804, "highest_filled_state_shares": {"Si": 0.0, "O": 0.95, "Hf": 0.05, "Po": 0.0, "Al": 0.0}, "lowest_empty_state_shares": {"Si": 0.01, "O": 0.47, "Hf": 0.02, "Po": 0.5, "Al": 0.01}, "threshold_shift_V": -2.305, "largest_force_left_eV_per_angstrom": 0.153, "dopants": {"Al": {"effective_coordination_number": 3.95, "oxygen_bond_angstrom": 1.755, "share_of_its_oxygens_on_Si": 0.33, "share_of_its_oxygens_on_Hf": 0.33}, "Po": {"effective_coordination_number": 3.05, "oxygen_bond_angstrom": 2.024, "share_of_its_oxygens_on_Si": 0.27, "share_of_its_oxygens_on_Hf": 0.27}}, "Si_O_Si_bridges": 39, "oxygens_on_one_Si": 18, "O_O_bonds": 0}, "structure_from_the_learned_potentials": {"cell_angstrom": [10.5, 10.5, 29.0], "elements": "Si O Si O Si O Si Si O O O Si O Si O O O Si O O O O Si O Si O O O O Si O O O O O O Si Si Si Si Si O O O O O Si O O O O O O O O O Si O O O Si Si O O O Si O Si O O Si Si O O Hf Hf O O Hf O Hf O O O O Hf Hf O Hf O Hf O O Hf O O O O O Hf O Hf O O O O Hf O O O O Hf O O Hf O O Hf Hf O O Hf O Hf Hf O Hf O O O Hf O O O Hf O O O O O O Hf Hf O Po O Po O Po Al Al Al O O O Al O O O O O O O Po O O", "tags": "0101000011111101111111011001100100101110100001111000001000010100110100101212211221211221122211122111212111112212111122111222121212212212221212221111111111111111111111", "positions_angstrom": [[3.743, 9.258, 7.24], [5.043, 9.67, 14.897], [0.996, 9.025, 6.398], [3.24, 1.665, 10.466], [5.669, 6.847, 7.406], [3.729, 0.395, 7.453], [1.188, 6.043, 6.079], [9.689, 3.949, 5.847], [0.367, 4.647, 16.758], [5.506, 7.272, 13.433], [2.876, 3.352, 15.857], [8.76, 1.419, 9.268], [1.766, 6.984, 9.832], [1.831, 5.37, 10.205], [6.398, 7.084, 8.831], [7.158, 2.761, 12.016], [1.779, 0.61, 19.35], [9.719, 6.68, 14.385], [0.351, 4.762, 9.908], [9.127, 0.255, 10.32], [6.438, 4.869, 14.917], [2.834, 4.336, 9.406], [3.985, 4.706, 6.2], [7.211, 9.533, 12.848], [9.591, 3.934, 13.809], [5.349, 4.508, 5.274], [6.988, 3.467, 7.108], [8.742, 2.869, 9.959], [0.52, 0.894, 12.063], [10.188, 5.199, 8.513], [9.614, 4.097, 7.475], [9.715, 9.037, 12.095], [8.946, 6.193, 8.797], [3.477, 3.138, 6.438], [5.395, 3.569, 16.875], [4.702, 2.614, 8.52], [3.917, 2.844, 16.895], [10.374, 3.217, 17.288], [3.76, 3.078, 9.821], [4.295, 1.884, 7.136], [8.13, 3.767, 11.183], [2.595, 9.152, 6.09], [4.532, 5.652, 7.45], [8.241, 4.316, 5.142], [0.747, 9.041, 8.009], [4.774, 9.226, 11.65], [0.308, 6.254, 17.127], [7.825, 7.557, 11.034], [8.466, 7.527, 13.783], [8.18, 1.117, 6.104], [0.695, 7.567, 5.732], [9.844, 1.242, 8.113], [0.072, 10.287, 5.91], [0.232, 5.026, 5.261], [1.172, 9.492, 10.417], [2.716, 5.594, 5.675], [6.854, 4.629, 5.956], [5.634, 1.477, 6.323], [7.288, 1.22, 8.514], [4.903, 3.502, 10.909], [9.772, 1.103, 6.462], [8.268, 8.392, 12.426], [5.046, 8.304, 6.903], [3.22, 8.6, 8.633], [7.371, 5.052, 10.5], [7.662, 6.494, 9.789], [6.85, 6.189, 6.466], [1.69, 8.501, 9.238], [0.929, 5.877, 7.69], [10.278, 2.436, 5.663], [10.385, 10.172, 11.194], [7.044, 1.832, 7.018], [1.974, 8.507, 19.657], [3.058, 3.055, 21.845], [7.03, 9.884, 15.997], [1.809, 6.547, 23.432], [5.912, 4.802, 23.855], [9.295, 4.835, 20.249], [5.728, 7.922, 18.46], [0.662, 4.798, 23.858], [1.809, 3.049, 23.432], [4.267, 9.344, 17.87], [8.307, 3.049, 21.846], [9.127, 1.203, 20.194], [0.289, 2.921, 18.834], [9.721, 8.297, 22.327], [7.059, 3.05, 23.432], [6.83, 6.014, 18.745], [2.212, 2.907, 19.849], [0.664, 8.298, 23.852], [4.471, 8.301, 22.327], [5.586, 10.051, 22.042], [1.818, 4.808, 19.984], [8.641, 3.059, 19.654], [3.498, 3.327, 18.396], [0.664, 1.3, 23.855], [8.306, 6.552, 21.845], [1.92, 0.108, 14.725], [4.372, 6.37, 18.121], [3.44, 10.073, 16.146], [3.105, 4.803, 23.804], [5.434, 4.552, 18.779], [0.335, 6.546, 22.042], [8.898, 9.921, 15.441], [4.463, 8.216, 20.171], [7.087, 9.843, 17.961], [7.313, 3.159, 15.836], [0.301, 6.628, 13.222], [0.337, 3.05, 22.041], [3.055, 10.049, 21.844], [7.175, 8.257, 19.852], [9.722, 4.798, 22.329], [2.882, 2.622, 13.126], [2.802, 7.822, 12.746], [2.791, 6.525, 19.538], [10.486, 7.144, 15.756], [8.356, 1.303, 23.803], [1.808, 10.048, 23.429], [0.148, 0.035, 16.054], [9.891, 10.047, 18.063], [9.534, 6.574, 18.055], [9.722, 1.3, 22.328], [5.913, 1.3, 23.857], [7.057, 6.55, 23.431], [8.438, 9.873, 19.554], [3.106, 8.3, 23.802], [8.513, 6.652, 19.703], [3.106, 1.301, 23.797], [6.283, 7.792, 16.379], [8.353, 4.801, 23.8], [4.471, 4.801, 22.328], [5.112, 0.966, 12.927], [8.357, 8.3, 23.804], [8.306, 10.051, 21.846], [3.479, 10.058, 19.745], [5.585, 3.05, 22.043], [3.056, 6.55, 21.845], [5.914, 8.302, 23.854], [4.14, 1.351, 20.259], [0.333, 10.049, 22.042], [4.356, 4.983, 20.305], [4.474, 1.3, 22.326], [7.06, 10.05, 23.433], [5.585, 6.552, 22.04], [4.394, 7.275, 11.687], [6.737, 1.326, 15.84], [2.52, 0.779, 12.637], [8.652, 2.784, 14.448], [5.113, 6.289, 15.277], [2.324, 3.791, 14.313], [1.952, 6.32, 13.115], [0.955, 9.605, 18.747], [0.648, 3.752, 13.963], [1.65, 9.58, 17.045], [9.098, 5.22, 14.692], [5.53, 9.726, 13.19], [9.669, 8.388, 20.176], [0.235, 1.941, 16.377], [3.988, 1.25, 16.825], [2.984, 5.445, 14.223], [2.348, 5.356, 11.699], [9.238, 4.218, 12.236], [8.692, 3.259, 17.428], [5.736, 1.61, 11.127], [6.748, 3.207, 19.37], [1.684, 6.634, 17.828]]}, "structure_after_r2SCAN": {"cell_angstrom": [10.5, 10.5, 29.0], "elements": "Si O Si O Si O Si Si O O O Si O Si O O O Si O O O O Si O Si O O O O Si O O O O O O Si Si Si Si Si O O O O O Si O O O O O O O O O Si O O O Si Si O O O Si O Si O O Si Si O O Hf Hf O O Hf O Hf O O O O Hf Hf O Hf O Hf O O Hf O O O O O Hf O Hf O O O O Hf O O O O Hf O O Hf O O Hf Hf O O Hf O Hf Hf O Hf O O O Hf O O O Hf O O O O O O Hf Hf O Po O Po O Po Al Al Al O O O Al O O O O O O O Po O O", "tags": "0101000011111101111111011001100100101110100001111000001000010100110100101212211221211221122211122111212111112212111122111222121212212212221212221111111111111111111111", "positions_angstrom": [[3.743, 9.258, 7.24], [5.04, 9.353, 14.793], [0.996, 9.025, 6.398], [3.18, 1.675, 10.408], [5.669, 6.847, 7.406], [3.729, 0.395, 7.453], [1.188, 6.043, 6.079], [9.689, 3.949, 5.847], [0.307, 4.286, 16.651], [5.624, 6.672, 13.375], [2.775, 3.169, 15.964], [8.761, 1.403, 9.269], [1.759, 6.99, 9.836], [1.839, 5.371, 10.17], [6.398, 7.084, 8.831], [7.104, 2.604, 11.823], [1.801, 0.182, 19.32], [9.783, 6.463, 14.324], [0.35, 4.77, 9.907], [9.115, 0.241, 10.327], [6.501, 4.553, 15.071], [2.805, 4.348, 9.308], [3.985, 4.706, 6.2], [7.241, 9.37, 12.957], [9.509, 3.728, 13.758], [5.349, 4.508, 5.274], [6.988, 3.467, 7.108], [8.792, 2.877, 9.89], [0.458, 0.756, 12.177], [10.188, 5.199, 8.513], [9.614, 4.097, 7.475], [9.692, 8.907, 12.022], [8.946, 6.193, 8.797], [3.477, 3.138, 6.438], [5.359, 3.118, 16.815], [4.702, 2.614, 8.52], [3.844, 2.488, 16.875], [10.377, 2.839, 17.2], [3.694, 3.085, 9.792], [4.295, 1.884, 7.136], [8.071, 3.69, 11.112], [2.595, 9.152, 6.09], [4.532, 5.652, 7.45], [8.241, 4.316, 5.142], [0.747, 9.041, 8.009], [4.857, 9.031, 11.71], [0.34, 5.888, 17.049], [7.772, 7.465, 11.054], [8.534, 7.35, 13.762], [8.18, 1.117, 6.104], [0.695, 7.567, 5.732], [9.844, 1.242, 8.113], [0.072, 10.287, 5.91], [0.232, 5.026, 5.261], [1.16, 9.488, 10.422], [2.716, 5.594, 5.675], [6.854, 4.629, 5.956], [5.634, 1.477, 6.323], [7.288, 1.22, 8.514], [4.822, 3.488, 10.918], [9.772, 1.103, 6.462], [8.278, 8.248, 12.448], [5.046, 8.304, 6.903], [3.22, 8.6, 8.633], [7.324, 4.984, 10.425], [7.643, 6.448, 9.779], [6.85, 6.189, 6.466], [1.692, 8.503, 9.245], [0.929, 5.877, 7.69], [10.278, 2.436, 5.663], [10.343, 10.11, 11.208], [7.044, 1.832, 7.018], [2.031, 8.065, 19.59], [3.126, 2.652, 21.772], [7.065, 9.437, 15.916], [1.878, 6.144, 23.358], [5.981, 4.399, 23.782], [9.353, 4.443, 20.158], [5.795, 7.535, 18.426], [0.731, 4.395, 23.784], [1.878, 2.646, 23.358], [4.361, 9.006, 17.787], [8.376, 2.646, 21.772], [9.181, 0.809, 20.113], [0.323, 2.551, 18.737], [9.79, 7.894, 22.254], [7.128, 2.647, 23.358], [6.877, 5.64, 18.677], [2.187, 2.537, 19.832], [0.734, 7.895, 23.778], [4.54, 7.898, 22.254], [5.655, 9.648, 21.968], [1.848, 4.425, 19.951], [8.682, 2.664, 19.603], [3.532, 2.887, 18.418], [0.733, 0.897, 23.781], [8.375, 6.15, 21.771], [1.908, -0.273, 14.649], [4.439, 5.971, 17.975], [3.465, 9.645, 16.116], [3.174, 4.4, 23.73], [5.478, 4.161, 18.696], [0.404, 6.143, 21.968], [8.946, 9.514, 15.411], [4.524, 7.805, 20.07], [7.152, 9.395, 17.876], [7.273, 2.744, 15.841], [0.34, 6.458, 13.131], [0.406, 2.647, 21.968], [3.124, 9.646, 21.77], [7.241, 7.862, 19.816], [9.791, 4.395, 22.255], [2.86, 2.316, 13.335], [2.936, 7.609, 12.895], [2.846, 6.115, 19.471], [10.608, 6.838, 15.69], [8.425, 0.9, 23.73], [1.877, 9.645, 23.355], [0.152, -0.36, 16.078], [9.938, 9.678, 18.006], [9.552, 6.25, 17.942], [9.791, 0.897, 22.254], [5.982, 0.897, 23.783], [7.126, 6.147, 23.357], [8.476, 9.483, 19.506], [3.175, 7.897, 23.728], [8.575, 6.253, 19.628], [3.174, 0.898, 23.723], [6.281, 7.404, 16.28], [8.422, 4.398, 23.726], [4.54, 4.398, 22.255], [5.104, 0.915, 12.86], [8.426, 7.897, 23.73], [8.374, 9.648, 21.772], [3.517, 9.671, 19.687], [5.654, 2.647, 21.969], [3.125, 6.147, 21.771], [5.983, 7.9, 23.781], [4.254, 0.903, 20.184], [0.402, 9.646, 21.968], [4.422, 4.622, 20.215], [4.542, 0.897, 22.252], [7.128, 9.647, 23.359], [5.654, 6.149, 21.967], [4.481, 7.084, 11.778], [6.776, 0.881, 15.764], [2.414, 0.532, 12.773], [8.554, 2.578, 14.366], [5.12, 5.927, 15.286], [2.191, 3.548, 14.408], [1.996, 6.123, 13.127], [0.97, 9.163, 18.741], [0.565, 3.47, 13.865], [1.687, 9.165, 17.005], [9.108, 5.039, 14.624], [5.572, 9.734, 13.164], [9.756, 8.022, 20.068], [0.242, 1.576, 16.269], [3.845, 0.909, 16.639], [2.886, 5.163, 14.25], [2.426, 5.288, 11.633], [9.14, 4.106, 12.206], [8.702, 2.837, 17.357], [5.551, 1.576, 11.044], [6.799, 2.833, 19.272], [1.73, 6.18, 17.763]]}, "run_times": ["melt and quench of 2 cells with the learned potential PET-MAD, 64 runs (166 atoms): 2,505 to 5,119 s each on 4 vCPUs (AMD EPYC, Intel Xeon).", "r²SCAN relaxation, 127 runs (166 atoms): 404 to 3,787 s each on 16 vCPUs (AMD EPYC, Intel Xeon).", "HSE06 single point, 4 runs (166 atoms): 652 to 1,815 s each on 16 vCPUs (AMD EPYC, Intel Xeon)."]}